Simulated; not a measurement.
{"formula": "Rb2HfSe3", "space_group": "Cmcm", "property": "electric field gradients and quadrupole couplings", "method": {"name": "r²SCAN+rVV10", "program": "dft", "known_error": "In our tests on 74 crystals, 83 quadrupole couplings of various elements lay typically 10% from the measured ones, and within 25% four times in five, though small ones can be far off."}, "notes": ["The gradients are for atoms at rest. Vzz is the tensor's principal value of largest size. A coupling is the size of eQVzz/h, for the isotope's tabulated quadrupole moment Q (Stone, IAEA, INDC(NDS)-0833, 2021). A site's number counts its element's sites in the structure's order.", "Spin–orbit coupling is left out, which can move the gradients at and beside Hf. In our tests it moved some heavy elements' by next to nothing, and Bi's in Bi₂Se₃ by over half.", "The remaining notes are on the crystal's structure and ground state.", "The gap in r²SCAN+rVV10 is typically 20 to 30% too narrow, by our tests."], "caution": "Some of these results are doubtful; see the notes after them.", "structure": {"cell": {"a": 12.499, "b": 9.117, "c": 7.063}, "sites": [["Rb", "8g", 0.1553, 0.1664, 0.25], ["Hf", "4c", 0, 0.584, 0.25], ["Se", "4c", 0, 0.8533, 0.25], ["Se", "8e", 0.3566, 0, 0]], "relaxed_in": "r²SCAN+rVV10", "starting_structure": "a calculated one, made by putting other elements into a structure from the Materials Project or the Crystallography Open Database and relaxing it with the learned potential PET-OMat"}, "values": {"sites": {"Rb": {"Vzz_1e21_V_per_m2": -3.23, "asymmetry": 0.99, "isotope": "87Rb", "quadrupole_coupling_size_MHz": 10.4, "highest_NQR_line_MHz": 6.01}, "Hf": {"Vzz_1e21_V_per_m2": 7.82, "asymmetry": 0.93, "isotope": "177Hf", "quadrupole_coupling_size_MHz": 637, "highest_NQR_line_MHz": 124}, "Se1": {"Vzz_1e21_V_per_m2": -3.7, "asymmetry": 0.4}, "Se2": {"Vzz_1e21_V_per_m2": -1.95, "asymmetry": 0.43}}}, "ground_state": {"method": "r²SCAN+rVV10", "program": "dft", "energy_above_hull_meV_per_atom": 0, "magnetic_order": "none"}, "notes_on_the_results": {"notes": ["Where the asymmetry is near 1, Vzz's sign and axis say little."]}, "run_times": {"this_property": ["r²SCAN+rVV10 single point with electric field gradients (12 atoms, 90 k-points): 52 s on 4 vCPUs (Intel Xeon)."]}}